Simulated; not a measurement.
{"title": "Infrared bands before and after a step. Ligand exchange on a hydrogen-ended face, on Ge(100)-(2×1), with one H on each dimer atom: Hf(NEtMe)₄ binds at Ge–H and loses NEtMe as HNEtMe", "sort": "ligand exchange on a hydrogen-ended face", "process": "Steps of this sort occur in a precursor's half-cycle of atomic layer deposition. These molecules and this surface are one of many combinations that were calculated for comparison, and need not be a working process.", "equation": "Ge–H* + Hf(NEtMe)₄ → Ge–Hf(NEtMe)₃* + HNEtMe", "notation": "A star marks what is bound to the surface. NEtMe is ethylmethylamido.", "surface": "Ge(100)-(2×1), with one H on each dimer atom", "molecules": ["Hf(NEtMe)₄, tetrakis(ethylmethylamido)hafnium (TEMAH)", "HNEtMe, ethylmethylamine"], "series": [{"series": "on several surfaces: Hf(NEtMe)₄ binds at X–H and loses NEtMe as HNEtMe", "what_changes": "the surface", "here": "Ge(100)-(2×1), with one H on each dimer atom"}, {"series": "on Ge(100)-(2×1), with one H on each dimer atom: HfL₄ binds at Ge–H and loses L as HL", "what_changes": "the ligand L", "here": "NEtMe"}], "method": {"structures": "The slab was cut from the bulk crystal, with 7 atomic layers and an H-capped back. The lowest 2 layers and their H are held. The cell has r²SCAN+rVV10's own lattice constants. A learned potential (or in a few steps a rule) proposed the step's product, and r²SCAN+rVV10 in our DFT code relaxed it and the surface before the step. Lower forms may exist. The periodic cell is 11.31 by 11.31 Å at 90°, with about 10 Å of vacuum along z. For this record each method relaxed all but the 32 held atoms again, in that same cell, by our quasi-Newton optimiser on VASP's forces, to 0.015 eV/Å unless a doubt says otherwise.", "dft": "Plane-wave PAW DFT in VASP 6.6.1, with a cutoff of 520 eV, a 2×2 mesh of k-points shifted from Γ by 0.5 and 0.5 of a step, Gaussian smearing of 0.01 eV, a dipole correction, and no spin unless a note says so. The slab's Ge has no semicore shells, but for some or all of the atoms that move. A value is r²SCAN+rVV10's unless it names another method.", "vibrations": "Each method's force constants are from central differences of its forces, at ±0.03 Å, or ±0.015 Å for an H on C, N, O, F or another H. Only the atoms whose positions are listed move: the added and the reacting groups, some other groups whose bond to H the step stretches, shortens or turns, and some of the atoms that hold them. The others are held in place, and atoms that a translation of the slab relates share their constants.", "bands": "A band gathers nearby modes with one assignment, and gives their summed intensity and their mean wavenumber, weighted by the intensities of r²SCAN+rVV10's modes. Another method's modes, and those with every moving H replaced by D, are matched by overlap, and left out where that is poor. Modes under 300 cm⁻¹ aren't given, nor the slab's own, nor most that are dark because like groups move out of phase. A band's coupling is the kinetic energy that the held neighbours would have as free masses, as a share of its own. It's stated from 4%, where the band is less sure, and the band is left out from 8%, or from 30% for a ligand's own motion. Some that are given still lie among the slab's own phonons, and would mix with them.", "assignments": "Our code makes the assignments, by each bond's share of the potential energy and the bends' kinetic energies. Shares are rough for bends, and for bonds in a ring or a bridge, so a name with a share under half is unsure too. “On” lists a group's bonded neighbours, and a dash says nothing of a bond's order. Symmetric and antisymmetric compare a bridge's bonds to like atoms, and otherwise the like bonds of the atom that is named first. A skeletal bend changes the directions of the named atom's bonds to heavy atoms. Its share is scaled down above 1100 cm⁻¹, where such motion is mostly recoil. A force constant is the Cartesian one between the bond's two atoms, along the bond, and not a valence one.", "intensities": "An intensity is the usual double-harmonic one, per mole of cells, for only the named directions of the field. The normal one is from the slope of the whole cell's dipole, so it includes the slab's screening, and is that for a field in the vacuum. That slope is found from the forces in fields of ±0.1 V/Å. The in-plane one sums both directions, from PBEsol's Born charges by perturbation theory, with no dipole correction. These are rough on so few k-points, and what their sum misses zero by is taken off the slab's own heavy atoms. ", "anharmonicity": "“With anharmonicity” is an estimate for stretches of H, which takes each bond as a Morse oscillator whose exponent is from DFT's forces at ±0.06 Å, with one exponent for all of a carbon's H. It's rough for hydrogen-bonded groups."}, "known_errors": ["Against 31 measured bands of groups on semiconductors, r²SCAN+rVV10's wavenumbers (with anharmonicity for stretches of H, and otherwise harmonic) are a median 0.6% off, or 12 cm⁻¹, with 12 too high. 30 are within 6%, and the worst is 7% off. Of 23 differences of 20 cm⁻¹ or more between like bands, 23 have the right sign, and their median error is 30%. That passed our marks, which were a median of 2.5%, nine in ten within 6%, four signs in five, and differences to 50%.", "Intensities weren't checked on surfaces. In 21 measured bands of 8 small gases, r²SCAN+rVV10's are a median 18% off, and lie between 0.7 and 1.6 times the measured ones, which are themselves unsure by 10 to 20%.", "The former's intensities of over 10 km/mol changed by a median of under 1% (at most 87%).", "The former's intensities of over 10 km/mol changed by a median 3% (at most 25%).", "Wavenumbers are unscaled, and are for this one structure at rest, with its periodic images moving in phase. Overtones, Fermi resonances, line widths, temperature, other conformers and sites, and coupling to groups that are held are all left out."], "before_the_step": {"moving_atoms": "Ge₅H₅", "modes_given": "15 of 30", "bands": [{"assignment": "Ge–H stretch of GeH on three Ge", "at": "Ge50 Ge51 Ge52 Ge53 Ge56", "modes": 5, "harmonic_per_cm": {"r²SCAN+rVV10": 2059, "rev-vdW-DF2": 1966, "PBEsol": 1998}, "range_per_cm": [2053, 2065], "by_field_per_cm": {"normal": 2065, "in_plane": 2055}, "with_anharmonicity_per_cm": 1977, "harmonic_with_D_per_cm": 1466, "bond_Å": {"r²SCAN+rVV10": 1.541, "rev-vdW-DF2": 1.557, "PBEsol": 1.55}, "force_constant_eV_per_Å2": 15.1}, {"assignment": "bend of GeH on three Ge", "at": "Ge50 Ge51 Ge52 Ge53 Ge56", "modes": 10, "harmonic_per_cm": {"r²SCAN+rVV10": 555, "rev-vdW-DF2": 519, "PBEsol": 528}, "range_per_cm": [540, 563], "harmonic_with_D_per_cm": 396, "normal_intensity_km_per_mol": {"r²SCAN+rVV10": 1.4, "rev-vdW-DF2": 1.4, "PBEsol": 1.1}}], "agreement": "rev-vdW-DF2's wavenumbers lie a mean 5.5% below r²SCAN+rVV10's. PBEsol's wavenumbers lie a mean 3.9% below r²SCAN+rVV10's.", "positions_Å": "Ge50 9.02 7.95 14.04; Ge51 5.12 0.53 14.04; Ge52 7.95 3.36 14.04; Ge53 10.78 6.19 14.04; Ge56 3.36 2.30 14.04; H74 8.64 8.33 15.48; H75 5.50 0.15 15.48; H76 8.33 2.98 15.48; H77 11.16 5.81 15.48; H80 2.98 2.68 15.48"}, "after_the_step": {"moving_atoms": "HfGe₅C₉H₂₈N₃", "modes_given": "98 of 138", "bands": [{"assignment": "antisymmetric C–H stretch of CH₃ on C", "at": "C94 C106 C118", "modes": 6, "harmonic_per_cm": {"r²SCAN+rVV10": 3096, "rev-vdW-DF2": 3012, "PBEsol": 3030}, "range_per_cm": [3090, 3109], "by_field_per_cm": {"normal": 3101, "in_plane": 3095}, "with_anharmonicity_per_cm": 2967, "harmonic_with_D_per_cm": 2292, "normal_intensity_km_per_mol": {"r²SCAN+rVV10": 29, "rev-vdW-DF2": 24, "PBEsol": 18}, "in_plane_intensity_km_per_mol": {"PBEsol": 130}, "bond_Å": {"r²SCAN+rVV10": 1.093, "rev-vdW-DF2": 1.102, "PBEsol": 1.103}, "force_constant_eV_per_Å2": 29.8}, {"assignment": "C–H stretch of CH₂ on C and N", "at": "C95", "modes": 1, "harmonic_per_cm": {"r²SCAN+rVV10": 3036, "rev-vdW-DF2": 2961, "PBEsol": 2969}, "with_anharmonicity_per_cm": 2905, "harmonic_with_D_per_cm": 2246, "normal_intensity_km_per_mol": {"r²SCAN+rVV10": 0.0, "rev-vdW-DF2": 0.0, "PBEsol": 0.0}, "in_plane_intensity_km_per_mol": {"PBEsol": 12}, "bond_Å": {"r²SCAN+rVV10": 1.096, "rev-vdW-DF2": 1.104, "PBEsol": 1.106}, "force_constant_eV_per_Å2": 28.9}, {"assignment": "symmetric C–H stretch of CH₃ on C", "at": "C94 C106 C118", "modes": 3, "harmonic_per_cm": {"r²SCAN+rVV10": 3018, "rev-vdW-DF2": 2941, "PBEsol": 2950}, "with_anharmonicity_per_cm": 2888, "harmonic_with_D_per_cm": 2167, "normal_intensity_km_per_mol": {"r²SCAN+rVV10": 50, "rev-vdW-DF2": 41, "PBEsol": 30}, "in_plane_intensity_km_per_mol": {"PBEsol": 20}, "bond_Å": {"r²SCAN+rVV10": 1.093, "rev-vdW-DF2": 1.102, "PBEsol": 1.103}, "force_constant_eV_per_Å2": 29.7}, {"assignment": "antisymmetric C–H stretch of CH₃ on N", "at": "C97 C109 C121", "modes": 6, "harmonic_per_cm": {"r²SCAN+rVV10": 2982, "rev-vdW-DF2": 2900, "PBEsol": 2902}, "range_per_cm": [2968, 3014], "by_field_per_cm": {"normal": 2994, "in_plane": 2981}, "with_anharmonicity_per_cm": 2849, "harmonic_with_D_per_cm": 2205, "normal_intensity_km_per_mol": {"r²SCAN+rVV10": 24, "rev-vdW-DF2": 25, "PBEsol": 24}, "in_plane_intensity_km_per_mol": {"PBEsol": 450}, "bond_Å": {"r²SCAN+rVV10": 1.101, "rev-vdW-DF2": 1.109, "PBEsol": 1.112}, "force_constant_eV_per_Å2": 27.6}, {"assignment": "C–H stretch of CH₂ on C and N", "at": "C95", "share_percent": 63, "mixed_with": "symmetric C–H stretch of CH₃ on N (20%); antisymmetric C–H stretch of CH₂ on C and N (17%)", "modes": 1, "harmonic_per_cm": {"r²SCAN+rVV10": 2949, "rev-vdW-DF2": 2868, "PBEsol": 2878}, "with_anharmonicity_per_cm": 2816, "harmonic_with_D_per_cm": 2150, "normal_intensity_km_per_mol": {"r²SCAN+rVV10": 0.0, "rev-vdW-DF2": 1.4, "PBEsol": 0.0}, "in_plane_intensity_km_per_mol": {"PBEsol": 54}, "bond_Å": {"r²SCAN+rVV10": 1.102, "rev-vdW-DF2": 1.111, "PBEsol": 1.113}, "force_constant_eV_per_Å2": 27.3}, {"assignment": "symmetric C–H stretch of CH₃ on N", "at": "C97", "share_percent": 76, "mixed_with": "C–H stretch of CH₂ on C and N (24%)", "modes": 1, "harmonic_per_cm": {"r²SCAN+rVV10": 2947, "rev-vdW-DF2": 2874, "PBEsol": 2872}, "with_anharmonicity_per_cm": 2813, "harmonic_with_D_per_cm": 2112, "normal_intensity_km_per_mol": {"r²SCAN+rVV10": 0.1, "rev-vdW-DF2": 0.6, "PBEsol": 0.3}, "in_plane_intensity_km_per_mol": {"PBEsol": 27}, "bond_Å": {"r²SCAN+rVV10": 1.099, "rev-vdW-DF2": 1.108, "PBEsol": 1.11}, "force_constant_eV_per_Å2": 28.0}, {"assignment": "antisymmetric C–H stretch of CH₂ on C and N", "at": "C107 C119", "modes": 2, "harmonic_per_cm": {"r²SCAN+rVV10": 2947, "rev-vdW-DF2": 2864, "PBEsol": 2876}, "with_anharmonicity_per_cm": 2809, "harmonic_with_D_per_cm": 2183, "normal_intensity_km_per_mol": {"r²SCAN+rVV10": 26, "rev-vdW-DF2": 17, "PBEsol": 22}, "in_plane_intensity_km_per_mol": {"PBEsol": 120}, "bond_Å": {"r²SCAN+rVV10": 1.103, "rev-vdW-DF2": 1.112, "PBEsol": 1.114}, "force_constant_eV_per_Å2": 26.8}, {"assignment": "symmetric C–H stretch of CH₂ on C and N", "at": "C107 C119", "modes": 2, "harmonic_per_cm": {"r²SCAN+rVV10": 2924, "rev-vdW-DF2": 2844, "PBEsol": 2857}, "range_per_cm": [2921, 2927], "with_anharmonicity_per_cm": 2785, "harmonic_with_D_per_cm": 2126, "normal_intensity_km_per_mol": {"r²SCAN+rVV10": 8.6, "rev-vdW-DF2": 13, "PBEsol": 6.9}, "in_plane_intensity_km_per_mol": {"PBEsol": 230}, "bond_Å": {"r²SCAN+rVV10": 1.104, "rev-vdW-DF2": 1.113, "PBEsol": 1.114}, "force_constant_eV_per_Å2": 26.6}, {"assignment": "symmetric C–H stretch of CH₃ on N", "at": "C109 C121", "modes": 2, "harmonic_per_cm": {"r²SCAN+rVV10": 2906, "rev-vdW-DF2": 2833, "PBEsol": 2825}, "range_per_cm": [2902, 2908], "by_field_per_cm": {"normal": 2902, "in_plane": 2907}, "with_anharmonicity_per_cm": 2773, "harmonic_with_D_per_cm": 2087, "normal_intensity_km_per_mol": {"r²SCAN+rVV10": 7.8, "rev-vdW-DF2": 4.9, "PBEsol": 3.6}, "in_plane_intensity_km_per_mol": {"PBEsol": 39}, "bond_Å": {"r²SCAN+rVV10": 1.105, "rev-vdW-DF2": 1.113, "PBEsol": 1.117}, "force_constant_eV_per_Å2": 26.7}, {"assignment": "Ge–H stretch of GeH on three Ge", "at": "Ge51 Ge52 Ge53 Ge56", "modes": 4, "harmonic_per_cm": {"r²SCAN+rVV10": 2040, "rev-vdW-DF2": 1946, "PBEsol": 1970}, "range_per_cm": [2022, 2054], "with_anharmonicity_per_cm": 1958, "harmonic_with_D_per_cm": 1452, "bond_Å": {"r²SCAN+rVV10": 1.546, "rev-vdW-DF2": 1.561, "PBEsol": 1.554}, "force_constant_eV_per_Å2": 14.6}, {"assignment": "antisymmetric deformation of CH₃ on N", "at": "C97 C109 C121", "share_percent": 59, "mixed_with": "antisymmetric deformation of CH₃ on C (16%); scissor of CH₂ on C and N (15%)", "modes": 4, "harmonic_per_cm": {"r²SCAN+rVV10": 1504, "rev-vdW-DF2": 1458, "PBEsol": 1436}, "range_per_cm": [1493, 1506], "harmonic_with_D_per_cm": 1076, "normal_intensity_km_per_mol": {"r²SCAN+rVV10": 4.0, "rev-vdW-DF2": 3.0, "PBEsol": 4.7}, "in_plane_intensity_km_per_mol": {"PBEsol": 34}}, {"assignment": "scissor of CH₂ on C and N", "at": "C95 C107 C119", "share_percent": 53, "mixed_with": "antisymmetric deformation of CH₃ on C (36%)", "modes": 3, "harmonic_per_cm": {"r²SCAN+rVV10": 1487, "rev-vdW-DF2": 1442, "PBEsol": 1419}, "range_per_cm": [1468, 1491], "harmonic_with_D_per_cm": 1081, "normal_intensity_km_per_mol": {"r²SCAN+rVV10": 0.9, "rev-vdW-DF2": 1.2, "PBEsol": 0.9}, "in_plane_intensity_km_per_mol": {"PBEsol": 75}}, {"assignment": "antisymmetric deformation of CH₃ on C", "at": "C94 C106 C118", "share_percent": 77, "mixed_with": "scissor of CH₂ on C and N (15%)", "modes": 5, "harmonic_per_cm": {"r²SCAN+rVV10": 1475, "rev-vdW-DF2": 1432, "PBEsol": 1409}, "range_per_cm": [1472, 1491], "harmonic_with_D_per_cm": 1060, "normal_intensity_km_per_mol": {"r²SCAN+rVV10": 10, "rev-vdW-DF2": 11, "PBEsol": 13}, "in_plane_intensity_km_per_mol": {"PBEsol": 27}}, {"assignment": "umbrella of CH₃ on N", "at": "C97 C109 C121", "modes": 3, "harmonic_per_cm": {"r²SCAN+rVV10": 1444, "rev-vdW-DF2": 1404, "PBEsol": 1378}, "range_per_cm": [1440, 1448], "normal_intensity_km_per_mol": {"r²SCAN+rVV10": 6.1, "rev-vdW-DF2": 6.6, "PBEsol": 4.9}, "in_plane_intensity_km_per_mol": {"PBEsol": 90}}, {"assignment": "antisymmetric deformation of CH₃ on N", "at": "C97 C109 C121", "modes": 3, "harmonic_per_cm": {"r²SCAN+rVV10": 1424, "rev-vdW-DF2": 1381, "PBEsol": 1345}, "range_per_cm": [1409, 1445], "harmonic_with_D_per_cm": 1023, "normal_intensity_km_per_mol": {"r²SCAN+rVV10": 4.3, "rev-vdW-DF2": 3.8, "PBEsol": 14}, "in_plane_intensity_km_per_mol": {"PBEsol": 80}}, {"assignment": "umbrella of CH₃ on C", "at": "C94 C106 C118", "share_percent": 64, "mixed_with": "wag of CH₂ on C and N (23%)", "modes": 3, "harmonic_per_cm": {"r²SCAN+rVV10": 1396, "rev-vdW-DF2": 1358, "PBEsol": 1338}, "range_per_cm": [1383, 1399], "by_field_per_cm": {"normal": 1392, "in_plane": 1398}, "normal_intensity_km_per_mol": {"r²SCAN+rVV10": 16, "rev-vdW-DF2": 14, "PBEsol": 20}, "in_plane_intensity_km_per_mol": {"PBEsol": 9.4}}, {"assignment": "wag of CH₂ on C and N", "at": "C95 C107 C119", "share_percent": 57, "mixed_with": "umbrella of CH₃ on C (30%)", "modes": 3, "harmonic_per_cm": {"r²SCAN+rVV10": 1374, "rev-vdW-DF2": 1337, "PBEsol": 1313}, "range_per_cm": [1369, 1377], "normal_intensity_km_per_mol": {"r²SCAN+rVV10": 11, "rev-vdW-DF2": 11, "PBEsol": 4.4}, "in_plane_intensity_km_per_mol": {"PBEsol": 12}}, {"assignment": "twist of CH₂ on C and N", "at": "C95 C107 C119", "share_percent": 68, "modes": 3, "harmonic_per_cm": {"r²SCAN+rVV10": 1320, "rev-vdW-DF2": 1279, "PBEsol": 1265}, "range_per_cm": [1295, 1333], "normal_intensity_km_per_mol": {"r²SCAN+rVV10": 1.5, "rev-vdW-DF2": 1.4, "PBEsol": 0.6}, "in_plane_intensity_km_per_mol": {"PBEsol": 10}}, {"assignment": "N–C stretch of CH₂ on C and N", "at": "C107 C119", "share_percent": 31, "mixed_with": "rock of CH₃ on N (28%)", "modes": 1, "harmonic_per_cm": {"r²SCAN+rVV10": 1266, "rev-vdW-DF2": 1231, "PBEsol": 1241}, "normal_intensity_km_per_mol": {"r²SCAN+rVV10": 15, "rev-vdW-DF2": 14, "PBEsol": 17}, "in_plane_intensity_km_per_mol": {"PBEsol": 78}, "bond_Å": {"r²SCAN+rVV10": 1.447, "rev-vdW-DF2": 1.452, "PBEsol": 1.443}, "force_constant_eV_per_Å2": 19.8}, {"assignment": "rock of CH₃ on N", "at": "C97 C109 C121", "share_percent": 32, "mixed_with": "N–C stretch of CH₂ on C and N (19%)", "modes": 2, "harmonic_per_cm": {"r²SCAN+rVV10": 1254, "rev-vdW-DF2": 1218, "PBEsol": 1227}, "range_per_cm": [1240, 1257], "by_field_per_cm": {"normal": 1241, "in_plane": 1255}, "normal_intensity_km_per_mol": {"r²SCAN+rVV10": 7.5, "rev-vdW-DF2": 7.8, "PBEsol": 14}, "in_plane_intensity_km_per_mol": {"PBEsol": 180}}, {"assignment": "N–C stretch of CH₂ on C and N", "at": "C95", "share_percent": 36, "mixed_with": "N–C stretch of CH₃ on N (24%)", "modes": 1, "harmonic_per_cm": {"r²SCAN+rVV10": 1176, "rev-vdW-DF2": 1147, "PBEsol": 1166}, "normal_intensity_km_per_mol": {"r²SCAN+rVV10": 14, "rev-vdW-DF2": 11, "PBEsol": 5.3}, "in_plane_intensity_km_per_mol": {"PBEsol": 20}, "bond_Å": {"r²SCAN+rVV10": 1.454, "rev-vdW-DF2": 1.459, "PBEsol": 1.45}, "force_constant_eV_per_Å2": 19.2}, {"assignment": "rock of CH₂ on C and N", "at": "C107 C119", "share_percent": 30, "mixed_with": "rock of CH₃ on C (26%)", "modes": 2, "harmonic_per_cm": {"r²SCAN+rVV10": 1157, "rev-vdW-DF2": 1123, "PBEsol": 1104}, "range_per_cm": [1155, 1160], "normal_intensity_km_per_mol": {"r²SCAN+rVV10": 5.2, "rev-vdW-DF2": 6.0, "PBEsol": 3.1}, "in_plane_intensity_km_per_mol": {"PBEsol": 5.7}}, {"assignment": "N–C stretch of CH₃ on N", "at": "C109 C121", "share_percent": 29, "mixed_with": "N–C stretch of CH₂ on C and N (23%)", "modes": 2, "harmonic_per_cm": {"r²SCAN+rVV10": 1147, "rev-vdW-DF2": 1115, "PBEsol": 1138}, "range_per_cm": [1143, 1150], "normal_intensity_km_per_mol": {"r²SCAN+rVV10": 11, "rev-vdW-DF2": 8.3, "PBEsol": 6.5}, "in_plane_intensity_km_per_mol": {"PBEsol": 40}, "bond_Å": {"r²SCAN+rVV10": 1.452, "rev-vdW-DF2": 1.457, "PBEsol": 1.449}, "force_constant_eV_per_Å2": 19.2}, {"assignment": "rock of CH₃ on N", "at": "C97 C109 C121", "share_percent": 61, "mixed_with": "rock of CH₃ on C (16%)", "modes": 4, "harmonic_per_cm": {"r²SCAN+rVV10": 1106, "rev-vdW-DF2": 1073, "PBEsol": 1060}, "range_per_cm": [1096, 1120], "harmonic_with_D_per_cm": 874, "normal_intensity_km_per_mol": {"r²SCAN+rVV10": 1.4, "rev-vdW-DF2": 0.9, "PBEsol": 1.0}, "in_plane_intensity_km_per_mol": {"PBEsol": 11}}, {"assignment": "rock of CH₃ on C", "at": "C106 C118", "share_percent": 43, "mixed_with": "rock of CH₃ on N (23%); C–C stretch of CH₃ on C (17%)", "modes": 2, "harmonic_per_cm": {"r²SCAN+rVV10": 1089, "rev-vdW-DF2": 1055, "PBEsol": 1054}, "normal_intensity_km_per_mol": {"r²SCAN+rVV10": 0.1, "rev-vdW-DF2": 0.1, "PBEsol": 0.3}, "in_plane_intensity_km_per_mol": {"PBEsol": 7.3}}, {"assignment": "C–C stretch of CH₃ on C", "at": "C94", "share_percent": 29, "mixed_with": "rock of CH₃ on C (24%)", "modes": 1, "harmonic_per_cm": {"r²SCAN+rVV10": 1073, "rev-vdW-DF2": 1043, "PBEsol": 1045}, "normal_intensity_km_per_mol": {"r²SCAN+rVV10": 3.1, "rev-vdW-DF2": 2.6, "PBEsol": 0.4}, "in_plane_intensity_km_per_mol": {"PBEsol": 1.7}, "bond_Å": {"r²SCAN+rVV10": 1.526, "rev-vdW-DF2": 1.531, "PBEsol": 1.524}, "force_constant_eV_per_Å2": 17.5}, {"assignment": "N–C stretch of CH₃ on N", "at": "C97 C109 C121", "share_percent": 44, "mixed_with": "C–C stretch of CH₃ on C (32%)", "modes": 3, "harmonic_per_cm": {"r²SCAN+rVV10": 1016, "rev-vdW-DF2": 992, "PBEsol": 1003}, "range_per_cm": [992, 1031], "by_field_per_cm": {"normal": 994, "in_plane": 1019}, "normal_intensity_km_per_mol": {"r²SCAN+rVV10": 17, "rev-vdW-DF2": 15, "PBEsol": 14}, "in_plane_intensity_km_per_mol": {"PBEsol": 130}, "bond_Å": {"r²SCAN+rVV10": 1.453, "rev-vdW-DF2": 1.458, "PBEsol": 1.449}, "force_constant_eV_per_Å2": 19.2}, {"assignment": "C–C stretch of CH₃ on C", "at": "C94 C106 C118", "share_percent": 22, "mixed_with": "rock of CH₃ on C (18%); N–C stretch of CH₂ on C and N (17%)", "modes": 3, "harmonic_per_cm": {"r²SCAN+rVV10": 900, "rev-vdW-DF2": 875, "PBEsol": 878}, "range_per_cm": [897, 907], "harmonic_with_D_per_cm": 737, "normal_intensity_km_per_mol": {"r²SCAN+rVV10": 9.1, "rev-vdW-DF2": 9.6, "PBEsol": 7.7}, "in_plane_intensity_km_per_mol": {"PBEsol": 100}, "bond_Å": {"r²SCAN+rVV10": 1.521, "rev-vdW-DF2": 1.526, "PBEsol": 1.519}, "force_constant_eV_per_Å2": 18.5}, {"assignment": "rock of CH₂ on C and N", "at": "C107 C119", "share_percent": 46, "mixed_with": "rock of CH₃ on C (43%)", "modes": 2, "harmonic_per_cm": {"r²SCAN+rVV10": 808, "rev-vdW-DF2": 781, "PBEsol": 768}, "range_per_cm": [803, 812], "harmonic_with_D_per_cm": 593, "normal_intensity_km_per_mol": {"r²SCAN+rVV10": 0.5, "rev-vdW-DF2": 0.4, "PBEsol": 0.7}, "in_plane_intensity_km_per_mol": {"PBEsol": 2.0}}, {"assignment": "rock of CH₃ on C", "at": "C94", "share_percent": 46, "mixed_with": "rock of CH₂ on C and N (45%)", "modes": 1, "harmonic_per_cm": {"r²SCAN+rVV10": 791, "rev-vdW-DF2": 771, "PBEsol": 762}, "harmonic_with_D_per_cm": 586, "normal_intensity_km_per_mol": {"r²SCAN+rVV10": 0.2, "rev-vdW-DF2": 0.3, "PBEsol": 0.1}, "in_plane_intensity_km_per_mol": {"PBEsol": 3.4}}, {"assignment": "Hf–N stretch of N on two C and Hf", "at": "N96", "share_percent": 29, "mixed_with": "rock of CH₃ on C (18%)", "modes": 1, "harmonic_per_cm": {"r²SCAN+rVV10": 581, "rev-vdW-DF2": 563, "PBEsol": 565}, "harmonic_with_D_per_cm": 503, "bond_Å": {"r²SCAN+rVV10": 2.01, "rev-vdW-DF2": 2.019, "PBEsol": 2.009}, "force_constant_eV_per_Å2": 19.7}, {"assignment": "bend of GeH on three Ge", "at": "Ge51 Ge52 Ge53 Ge56", "modes": 8, "harmonic_per_cm": {"r²SCAN+rVV10": 561, "rev-vdW-DF2": 522, "PBEsol": 529}, "range_per_cm": [540, 583], "harmonic_with_D_per_cm": 400, "normal_intensity_km_per_mol": {"r²SCAN+rVV10": 1.6, "rev-vdW-DF2": 1.3, "PBEsol": 1.1}}, {"assignment": "antisymmetric Hf–N stretch of N on two C and Hf", "at": "N108 N120", "share_percent": 39, "mixed_with": "N–C stretch of CH₂ on C and N (19%)", "modes": 1, "harmonic_per_cm": {"r²SCAN+rVV10": 517, "rev-vdW-DF2": 503, "PBEsol": 503}, "harmonic_with_D_per_cm": 465, "normal_intensity_km_per_mol": {"r²SCAN+rVV10": 0.3, "rev-vdW-DF2": 0.1, "PBEsol": 0.2}, "bond_Å": {"r²SCAN+rVV10": 2.006, "rev-vdW-DF2": 2.015, "PBEsol": 2.004}, "force_constant_eV_per_Å2": 19.9}, {"assignment": "Hf–N stretch of N on two C and Hf", "at": "N108 N120", "share_percent": 41, "mixed_with": "N–C stretch of CH₂ on C and N (20%)", "modes": 1, "harmonic_per_cm": {"r²SCAN+rVV10": 512, "rev-vdW-DF2": 498, "PBEsol": 498}, "harmonic_with_D_per_cm": 461, "normal_intensity_km_per_mol": {"r²SCAN+rVV10": 0.1, "rev-vdW-DF2": 0.1, "PBEsol": 0.0}, "bond_Å": {"r²SCAN+rVV10": 2.006, "rev-vdW-DF2": 2.015, "PBEsol": 2.006}, "force_constant_eV_per_Å2": 19.7}, {"assignment": "skeletal bend at N on two C and Hf", "at": "N96", "share_percent": 41, "mixed_with": "skeletal bend at Hf on Ge and three N (26%)", "modes": 1, "harmonic_per_cm": {"r²SCAN+rVV10": 429, "rev-vdW-DF2": 415, "PBEsol": 406}, "harmonic_with_D_per_cm": 379, "normal_intensity_km_per_mol": {"r²SCAN+rVV10": 1.0, "rev-vdW-DF2": 0.9, "PBEsol": 0.8}}, {"assignment": "skeletal bend at N on two C and Hf", "at": "N120", "share_percent": 36, "mixed_with": "torsion of CH₃ on C (27%); skeletal bend at Hf on Ge and three N (23%)", "modes": 1, "harmonic_per_cm": {"r²SCAN+rVV10": 327, "rev-vdW-DF2": 305, "PBEsol": 298}, "harmonic_with_D_per_cm": 282, "normal_intensity_km_per_mol": {"r²SCAN+rVV10": 1.0, "rev-vdW-DF2": 0.5, "PBEsol": 0.0}}, {"assignment": "torsion of CH₃ on N", "at": "C97 C109 C121", "share_percent": 63, "modes": 4, "harmonic_per_cm": {"r²SCAN+rVV10": 314, "rev-vdW-DF2": 292, "PBEsol": 285}, "range_per_cm": [304, 354], "normal_intensity_km_per_mol": {"r²SCAN+rVV10": 4.8, "rev-vdW-DF2": 5.5, "PBEsol": 6.3}, "in_plane_intensity_km_per_mol": {"PBEsol": 7.9}}], "agreement": "rev-vdW-DF2's wavenumbers lie a mean 3.2% below r²SCAN+rVV10's, and it agrees on the order of 126 of 126 pairs of bands 20 to 200 cm⁻¹ apart. PBEsol's wavenumbers lie a mean 3.6% below r²SCAN+rVV10's, and it agrees on the order of 126 of 126 pairs of bands 20 to 200 cm⁻¹ apart."}, "difference_spectrum": {"about": "r²SCAN+rVV10's harmonic spectrum of the moving groups alone, after the step less before, for a field along the normal, with Gaussian lines 20 cm⁻¹ wide at half height. These are its largest peaks above 950 cm⁻¹ that come from the bands given, each as the km/mol of one line of the same height. A band that only shifts makes a loss beside a gain, though one of the two can be too low or too weak to be listed. Gases aren't included. Nor are any groups that were held, whose intensities can change by as much or more, as an adsorbate screens or turns them.", "peaks": [{"per_cm": 3102, "gain": 20, "mostly": "antisymmetric C–H stretch of CH₃ on C"}, {"per_cm": 3017, "gain": 57, "mostly": "symmetric C–H stretch of CH₃ on C"}, {"per_cm": 2945, "gain": 26, "mostly": "antisymmetric C–H stretch of CH₂ on C and N"}, {"per_cm": 2904, "gain": 8.2, "mostly": "symmetric C–H stretch of CH₃ on N"}, {"per_cm": 2067, "mostly": "Ge–H stretch of GeH on three Ge"}, {"per_cm": 2041, "mostly": "Ge–H stretch of GeH on three Ge"}, {"per_cm": 1475, "gain": 11, "mostly": "antisymmetric deformation of CH₃ on C"}, {"per_cm": 1379, "gain": 15, "mostly": "umbrella of CH₃ on C"}, {"per_cm": 1266, "gain": 15, "mostly": "N–C stretch of CH₂ on C and N"}, {"per_cm": 1175, "mostly": "N–C stretch of CH₂ on C and N"}, {"per_cm": 1149, "gain": 12, "mostly": "N–C stretch of CH₃ on N"}, {"per_cm": 992, "gain": 16, "mostly": "N–C stretch of CH₃ on N"}], "held_groups": "By PBEsol's forces in fields of ±0.1 V/Å, and with each bond as a local mode, the held bonds' stretches' summed normal intensity goes from 77 to 53 km/mol for 3 Ge–H."}, "run_times": ["r²SCAN+rVV10 relaxation in VASP, after a rough warm-up in PBEsol, 2 runs (80 to 116 atoms): 1,547 to 3,909 s each on 32 vCPUs (AMD EPYC).", "r²SCAN+rVV10 force constants and dipole derivatives by finite differences in VASP, after a rough warm-up in PBEsol, 14 runs (80 to 116 atoms): 4,388 to 13,242 s each on 32 vCPUs (AMD EPYC, Intel Xeon).", "r²SCAN+rVV10 forces in two fields along the normal in VASP, after a rough warm-up in PBEsol, 2 runs (80 to 116 atoms): 801 to 1,483 s each on 32 vCPUs (AMD EPYC).", "rev-vdW-DF2 relaxation in VASP, after a rough warm-up in PBEsol, 2 runs (80 to 116 atoms): 1,201 to 3,283 s each on 16 vCPUs (AMD EPYC).", "rev-vdW-DF2 force constants and dipole derivatives by finite differences in VASP, after a rough warm-up in PBEsol, 9 runs (80 to 116 atoms): 1,869 to 14,247 s each on 16 vCPUs (AMD EPYC, Intel Xeon).", "rev-vdW-DF2 forces in two fields along the normal in VASP, after a rough warm-up in PBEsol, 2 runs (80 to 116 atoms): 400 to 1,474 s each on 16 vCPUs (AMD EPYC).", "PBEsol relaxation in VASP, after a rough warm-up in PBEsol, 2 runs (80 to 116 atoms): 456 to 2,272 s each on 16 vCPUs (AMD EPYC).", "PBEsol force constants and dipole derivatives by finite differences in VASP, after a rough warm-up in PBEsol, 9 runs (80 to 116 atoms): 1,022 to 12,526 s each on 16 vCPUs (AMD EPYC, Intel Xeon).", "PBEsol Born charges by perturbation theory in VASP, after a rough warm-up in PBEsol, 2 runs (80 to 116 atoms): 5,022 to 9,604 s each on 16 vCPUs (AMD EPYC, Intel Xeon).", "PBEsol forces in two fields along the normal in VASP, after a rough warm-up in PBEsol, 2 runs (80 to 116 atoms): 503 to 887 s each on 16 vCPUs (AMD EPYC)."]}